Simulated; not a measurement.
{"formula": "MgIn6WO12", "space_group": "P-1", "property": "Bader charges", "method": {"name": "r²SCAN+U (U = 3 eV on W), with Bader's analysis of the density", "program": "our DFT code", "known_error": "In our tests on over 100 crystals, our DFT code's and VASP's mean charges of an element differed by 0.01 e in the median, and by about 0.3 e at most, in perchlorates, where our DFT code's match a calculation with all the electrons."}, "notes": ["Sites are numbered by element in the order of the structure's list, and are given only where an element's atoms differ by 0.05 e or more.", "A Bader charge is not an oxidation state: in a salt it's usually smaller, and in an alloy it also counts how the atoms share the space.", "Our own script averages the atoms' charges, and gives any maximum of the density on a bond between two like atoms of a non-metal or metalloid to those atoms.", "The values leave out spin–orbit coupling.", "The remaining notes are on the crystal's structure and ground state.", "The crystal's structure is within 0.1 Å of space group R-3.", "The gap in r²SCAN+U may be too narrow, but a U on Mo or W can also open a gap in a crystal that is really a metal.", "The magnetic orders were compared without spin–orbit coupling, which is strong on W, and can change which is lowest.", "r²SCAN+U can choose the wrong magnetic order, or give one to a crystal that really has none.", "With a U, an order of the d orbitals can distort a crystal far more than it really does."], "caution": "The crystal's structure or ground state is in some doubt; see the notes after the results.", "values": {"mean_charges_e": {"Mg": 1.75, "In": 1.95, "W": 2.5, "O": -1.33}, "charges_of_unlike_sites_e": {"O1": -1.35, "O2": -1.35, "O3": -1.31, "O4": -1.36, "O5": -1.31, "O6": -1.31}, "mean_basin_volumes_Å3": {"Mg": 4.4, "In": 12.4, "W": 11.5, "O": 13.5}}, "structure": {"cell": {"a": 6.303, "b": 6.316, "c": 6.351, "alpha": 92.33, "beta": 91.85, "gamma": 91.74}, "sites": [["Mg", "1a", 0, 0, 0], ["In", "2i", 0.0569, 0.7613, 0.574], ["In", "2i", 0.2414, 0.4252, 0.9444], ["In", "2i", 0.4253, 0.9418, 0.2377], ["W", "1h", 0.5, 0.5, 0.5], ["O", "2i", 0.0433, 0.6879, 0.8964], ["O", "2i", 0.0967, 0.9524, 0.3101], ["O", "2i", 0.1993, 0.4241, 0.5811], ["O", "2i", 0.3079, 0.0959, 0.9568], ["O", "2i", 0.424, 0.8046, 0.5679], ["O", "2i", 0.4302, 0.5866, 0.1918]], "relaxed_in": "r²SCAN+U (U = 3 eV on W)", "starting_structure": "a calculated one from the Materials Project"}, "ground_state": {"method": "r²SCAN+U", "program": "our DFT code", "energy_above_hull_meV_per_atom": 57, "magnetic_order": "antiferromagnetic"}, "notes_on_the_results": {"notes": ["The remaining notes are on the crystal's structure and ground state.", "The crystal's relaxation began in space group R-3 with 20 atoms in the primitive cell, and didn't keep that symmetry.", "Learned potentials relaxed some other structures of this formula and put them higher, and DFT didn't calculate them, so one may still be lower.", "The lowest calculated mixture of competing phases rests on the fitted energy of W, with which that metal's compounds are usually off by 0.1 eV for each of its atoms, and seldom by over 0.3. Alloys and other metal-rich compounds of W are left out in r²SCAN+U, and one of them might lower the mixture."]}, "run_times": {"this_property": ["Our DFT code, r²SCAN+U single point with Bader charges (40 atoms, 90 k-points, spin-polarised): 1.9 min on 16 vCPUs (AMD EPYC)."]}}